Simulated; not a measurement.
{"formula": "ZnMnS2", "space_group": "P3m1", "property": "a calculation that gave no result", "of": {"calculation": "magnetocrystalline anisotropy", "settings": {"functional": "r2SCAN", "self-consistent": false}}, "method": {"name": "magnetocrystalline anisotropy, for the crystal as relaxed in r²SCAN", "program": "dft"}, "notes": ["The remaining notes are on the crystal's structure and ground state.", "r²SCAN can choose the wrong magnetic order, or give one to a crystal that really has none."], "caution": "The crystal's structure or ground state is in some doubt; see the notes after the results.", "structure": {"cell": {"a": 3.851, "c": 6.393}, "sites": [["Zn", "1a", 0, 0, 0], ["Mn", "1b", "1/3", "2/3", 0.4988], ["S", "1a", 0, 0, 0.6338], ["S", "1b", "1/3", "2/3", 0.1204]], "relaxed_in": "r²SCAN", "starting_structure": "a calculated one from the Materials Project"}, "ground_state": {"method": "r²SCAN", "program": "dft", "energy_above_hull_meV_per_atom": 17, "magnetic_order": "antiferromagnetic"}, "notes_on_the_results": {"notes": ["The anisotropy is not settled, since spin–orbit coupling cants the spins or mixes the levels too strongly for second variation to hold. Second variation gives K = 0.081 MJ/m³, which isn't given as a value. Spin–orbit coupling is added to the collinear state by second variation. In r²SCAN the spin moments within atomic spheres are Mn ±4.11 μB. Without spin–orbit coupling, and on a rough k-mesh, the gap is about 2.4 eV. The finest k-mesh has 288 points, with 180 empty bands and a smearing of 0.05 eV.", "The remaining notes are on the crystal's structure and ground state.", "A non-collinear magnetic order, of which none was calculated, is likely to be lower.", "In its magnetic order, a distortion strains the crystal by up to 0.2% and shifts atoms by up to 0.02 Å, which is averaged out in the structure that is given.", "Without a U, the gap in r²SCAN of a compound with moments on an open d shell can be several times too narrow."]}, "run_times": {"this_calculation": ["r²SCAN single point with force-theorem magnetic anisotropy, 2 runs (16 atoms, 36 k-points, spin-polarised): 52 s and 4.9 min (288-point k-mesh for the non-self-consistent bands) on 16 vCPUs (AMD EPYC).", "pymatgen, Ewald sums of magnetic dipoles: 1 s on 4 vCPUs (AMD EPYC).", "Together these used 93 vCPU-minutes."]}}